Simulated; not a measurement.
{"material": "amorphous Hf₈₂La₁₈ oxide", "nominal_atomic_percent": {"Hf": 28.18, "La": 6.19, "O": 65.64}, "how_its_cells_were_made": "The learned potential PET-MAD-S 1.6 cooled 6 melts of about 99 atoms (starting temperature 4400 to 4500 K) at 96 to 98 K/ps, with its pressure corrected to DFT's, to 45% of their starting temperature, and then to 300 K in a few ps. VASP, in r²SCAN+rVV10 without spin, then relaxed each glass's atoms and volume at 0 K. Springs kept the hot anions from pairing. So fast a quench leaves more disorder than a real glass has, and the composition may really crystallise or unmix.", "cells": 6, "density": {"method": "The volume that VASP's r²SCAN+rVV10 gave after the learned potential's quench.", "known_error": "It was 4% from the measured density (root mean square) in 45 oxide glasses and dense films.", "g_per_cm3": 8.85}, "thermal_conductivity": {"method": "Calculated by the harmonic theory of Allen and Feldman, in r²SCAN+rVV10 without spin, by our plane-wave PAW DFT code. That relaxed each cell's atoms again at its volume, to 0.003 eV/Å, and found its force constants by perturbation theory, at 500 eV and Γ. They were interpolated to 4×4×4 wavevectors, with the long-ranged forces of the Born charges. A mode's diffusivity sums its couplings to the others by the heat flux, and we gave that sum's delta function a Gaussian's standard deviation of 1 to 1.1 meV, which is four spacings of the lower half of the modes. The modes have Bose–Einstein statistics, and the structure is frozen at every temperature. Anharmonicity, the long free paths of sound waves, any electrons' heat and a film's interfaces are left out.", "known_error": "It usually reads low, and it failed its check on films. For about 55 bulk oxide glasses at room temperature, it gave a median 0.8 of the measured value, and 0.65 to 1.1 for eight in ten. About a quarter of those were measured as diffusivities, which we multiplied by our own heat capacities. For 19 oxide and nitride films the median was 0.8 too, but that range was 0.5 to 1.6, and it predicted the changes between one laboratory's films no better than assuming none. In–Zn and In–Ga–Zn oxides read 0.45 to 0.75, and no oxide of Hf or Zr could be checked. Other temperatures are nearly unchecked, and the cold values can be much lower still, as Si₃N₄'s was at 100 K.", "numerical_tests": "In tests on three to fourteen oxide cells each, other k-points, a higher cutoff or HSE06 moved the value at 300 K by under 2%. Twice the atoms moved Al₂O₃'s by 2%, and SiO₂'s by −1 ± 8%. VASP's force constants, with our own sum, agreed within 3% in two cells.", "at_300_k_w_per_m_k": 0.798, "its_standard_error_over_the_cells": 0.02, "by_cell_at_300_k_w_per_m_k": {"1": 0.785, "2": 0.781, "3": 0.848, "4": 0.793, "5": 0.708, "6": 0.875}, "thermal_diffusivity_at_300_k_mm2_per_s": 0.325, "by_temperature_w_per_m_k": {"100 K": 0.406, "150 K": 0.552, "200 K": 0.663, "250 K": 0.742, "300 K": 0.798, "400 K": 0.868, "500 K": 0.906, "600 K": 0.929}}, "minimum_thermal_conductivity": {"method": "Cahill and Pohl's formula, for comparison, with the speeds of sound from Voigt's averages of VASP's r²SCAN+rVV10 elastic constants. For those a learned potential proposed how the ions follow a strain.", "known_error": "For about 75 oxides and nitrides, the value at 300 K was a median 1.0 times the measured one, and 0.7 to 1.6 for eight in ten. Such cells' Young's moduli average about a fifth under the measured ones, so the speeds are probably a tenth low.", "longitudinal_and_transverse_speeds_km_per_s": [4.67, 2.4], "at_300_k_w_per_m_k": 0.86, "at_high_temperature_w_per_m_k": 0.95}, "thermodynamics": {"method": "Our harmonic sums over the same r²SCAN+rVV10 modes of our DFT code, at constant volume.", "known_error": "They weren't checked against measurements. They leave out anharmonicity, expansion, the glass transition and the configurational entropy.", "heat_capacity_j_per_g_k": {"100 K": 0.122, "150 K": 0.178, "200 K": 0.222, "250 K": 0.254, "300 K": 0.278, "400 K": 0.307, "500 K": 0.324, "600 K": 0.334}, "vibrational_entropy_at_300_k_j_per_k_and_mole_of_atoms": 21.3, "zero_point_energy_mev_per_atom": 64.6}, "vibrations": {"method": "Our sums over the same harmonic r²SCAN+rVV10 modes and Allen–Feldman diffusivities of our DFT code, with the cells pooled. A participation ratio is 1 where all atoms share a mode's energy equally.", "known_error": "They weren't checked against measurements. In four cells of various glasses, VASP's wavenumbers agreed within about 5 cm⁻¹ (root mean square). So small a cell describes the lowest band poorly, and overstates a localised mode's participation ratio.", "columns": ["per cent of the modes", "their mean diffusivity in mm²/s", "per cent of the conductivity at 300 K", "their mean participation ratio at Γ", "per cent of the infrared intensity at Γ, by the Born charges of every cell"], "by_wavenumber_per_cm": {"0 to 50": [2.1, 0.741, 6.1, 0.17, 0.2], "50 to 100": [9.3, 0.447, 16.3, 0.24, 1.0], "100 to 150": [10.9, 0.381, 16.1, 0.27, 2.0], "150 to 200": [9.4, 0.326, 11.5, 0.32, 3.5], "200 to 250": [8.0, 0.225, 6.5, 0.34, 6.9], "250 to 300": [6.9, 0.252, 6.0, 0.33, 13.8], "300 to 350": [6.9, 0.284, 6.4, 0.32, 16.8], "350 to 400": [6.9, 0.308, 6.5, 0.32, 16.2], "400 to 450": [6.8, 0.31, 6.0, 0.32, 11.3], "450 to 500": [6.9, 0.29, 5.3, 0.3, 9.0], "500 to 550": [6.8, 0.28, 4.6, 0.29, 6.2], "550 to 600": [5.7, 0.29, 3.6, 0.29, 5.1], "600 to 650": [4.1, 0.272, 2.2, 0.27, 3.3], "650 to 700": [3.2, 0.258, 1.4, 0.25, 1.4], "700 to 750": [3.4, 0.197, 1.1, 0.2, 1.5], "750 to 800": [2.0, 0.12, 0.3, 0.11, 1.1], "800 to 850": [0.7, 0.045, 0.0, 0.05, 0.4], "850 to 900": [0.2, 0.019, 0.0, 0.03, 0.2], "900 to 950": [0.1, 0.046, 0.0, 0.02, 0.1]}}, "dielectric_response": {"method": "Perturbation theory in r²SCAN+rVV10 by our DFT code, on a shifted 2×2×2 mesh, with the ions' part from the harmonic modes at Γ. One soft mode can dominate that part in a cell, so these are medians over every cell.", "known_error": "These weren't themselves checked against measurements. In 356 oxide cells both constants were a median 2% above those of a method in VASP, whose static constant erred by about 25% against measured oxides. That one was 1.6 to 1.8 times too high for five of nine films with much La or Zr, and only 0.4 to 0.6 of the four highest measured constants, those of Nb₂O₅, SrTa₂O₆, LaLuO₃ and a bismuth borate.", "electronic_dielectric_constant": 4.38, "static_dielectric_constant": 23.0, "mean_born_charges_e": {"Hf": 4.93, "La": 4.3, "O": -2.52}}, "run_times": ["r²SCAN+rVV10 relaxation, perturbation theory with a field and Allen–Feldman sums in our DFT code, 6 runs (99 atoms): 812 to 935 s each on 16 vCPUs (AMD EPYC)."]}